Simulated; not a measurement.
{"formula": "NbRuRhZn", "space_group": "F-43m", "property": "Mössbauer parameters", "of": {"nucleus": "99Ru"}, "method": {"name": "r²SCAN", "program": "dft", "known_error": "In our tests its isomer shifts missed 11 measured ones by 0.06 mm/s on average, of a range of 1.9."}, "notes": ["The parameters are for atoms at rest. Velocities are for the γ ray of 89.4 keV.", "The isomer shift is against Ru metal, from the density at the nucleus by a straight line that is fitted to the measured shifts of 11 sites. Four of those are complex ions, which we calculated in salts of our own choice."], "structure": {"cell": {"a": 6.147}, "sites": [["Nb", "4a", 0, 0, 0], ["Ru", "4c", 0.25, 0.25, 0.25], ["Rh", "4d", 0.75, 0.75, 0.75], ["Zn", "4b", 0.5, 0.5, 0.5]], "relaxed_in": "r²SCAN", "starting_structure": "a calculated one from the Alexandria database"}, "values": {"sites": {"Ru": {"isomer_shift_mm_per_s": -0.33, "quadrupole_coupling_mm_per_s": 0}}}, "ground_state": {"method": "r²SCAN", "program": "dft", "energy_above_hull_meV_per_atom": 0, "magnetic_order": "none"}, "notes_on_the_results": {"notes": ["By Löwdin's projections, Ru's d orbitals hold 7.56 electrons. These counts move charge from anions to cations, so they compare only between sites with like neighbours, and to about 0.03 electron."]}, "run_times": {"this_property": ["r²SCAN single point with electric field gradients, 2 runs (4 atoms): 20 s (19×19×19 k-mesh) and 39 s (26×26×26 k-mesh) on 4 vCPUs (AMD EPYC).", "r²SCAN single point (4 atoms, 15×15×15 k-mesh): 19 s on 4 vCPUs (AMD EPYC).", "Together these used 5.2 vCPU-minutes."]}}